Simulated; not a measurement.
{"formula": "ZrPd", "space_group": "Cmcm", "property": "orbital make-up of the electronic states", "method": {"name": "r²SCAN, with Löwdin's projections of the states", "program": "our DFT code", "known_error": "In our tests on 61 crystals, our DFT code and VASP agreed within 0.05 eV on a centre and 1 point on a share nine times in ten, but another choice of orbitals often changes a share by 10 to 60% of itself, and typically moves a centre by 0.1 eV, or by 0.3 for an early metal's d and 0.7 for a metal's p."}, "notes": ["Our DFT code projects the states on free atoms' orbitals, made orthogonal by Löwdin's method, and our own script averages over energy, so counts and shares are approximate.", "A shell's centre is the mean energy of the middle 80% of its filled states, over all its element's atoms, and its marks are the means around their 10% and 90% points. Its count includes its share of the bonds, so a formally empty shell has one too.", "Energies are from the Fermi level, and states are counted down to −12 eV, or −17 for Zr 4d. A shell may have gaps between its marks, so its centre is a mean and needn't be a level. Weight in a distant band can pull a mark far out, and the centre too.", "Densities of states are of both spins, and are converged to about 5%, except beside narrow peaks and in dips. Those at the Fermi level are averaged over about 0.1 eV, so beside a steep edge they take in its tail.", "The rest of the states lies in shells that aren't named, such as most elements' outer s, or in no orbital, as between the atoms. Most metals' empty p shells aren't projected on, so their neighbours' counts and shares take in part of that weight."], "structure": {"cell": {"a": 3.369, "b": 10.413, "c": 4.338}, "sites": [["Zr", "4c", 0, 0.1408, 0.25], ["Pd", "4c", 0, 0.4109, 0.25]], "relaxed_in": "r²SCAN", "starting_structure": "a calculated one from the Materials Project"}, "values": {"filled_shells": {"Zr 4d": {"electrons_per_atom": 2.9, "centre_eV": -2.35, "lower_mark_eV": -5.0, "upper_mark_eV": -0.3}, "Pd 4d": {"electrons_per_atom": 9.1, "centre_eV": -4.07, "lower_mark_eV": -5.1, "upper_mark_eV": -2.9}}, "states_at_the_fermi_level_per_eV_per_atom": 0.51, "mean_states_per_eV_per_atom_in_ranges_from_the_fermi_level": {"−1.5 to 0 eV": 0.63, "−0.3 to 0 eV": 0.59, "0 to 0.3 eV": 0.59, "0 to 1.5 eV": 1.04}, "shares_at_the_fermi_level_percent": {"Zr 4d": 66, "Pd 4d": 11, "the rest": 23}, "states_at_the_fermi_level_per_eV_per_atom_of_its_element": {"Zr 4d": 0.67, "Pd 4d": 0.11}}, "ground_state": {"method": "r²SCAN", "program": "our DFT code", "energy_above_hull_meV_per_atom": 0, "magnetic_order": "none"}, "notes_on_the_results": {"notes": ["Within 1.5 eV of the Fermi level the density of states, per eV and atom and averaged over about 0.1 eV, is highest (1.45) at +0.50 eV. Within 1.5 eV of the Fermi level it is lowest (0.28) at the lower end of that range."]}, "run_times": {"this_property": ["Our DFT code, r²SCAN single point with density of states (4 atoms, 968 k-points, 6,000-point k-mesh for the density of states): 10 s on 16 vCPUs (AMD EPYC)."]}}